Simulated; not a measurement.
{"formula": "TaSe2", "space_group": "P6_3/mmc", "property": "shifts of the vibrations at Γ with pressure", "method": {"name": "harmonic modes at Γ, from force constants by displacements in r²SCAN+rVV10, in cells with 1% less and more volume, with the shape and atoms relaxed, in the same magnetic order", "program": "The DFT code, with our own scripts for the modes and their slopes", "known_error": "We haven't tested a magnet's slopes against measurement, but in 14 insulators without moments, half of 62 measured slopes, all under 10 cm⁻¹ per GPa, were met within 0.4."}, "notes": ["A Grüneisen parameter is −d ln ν/d ln V, and a slope is that times the frequency over the bulk modulus, both at zero pressure and 0 K.", "Under 50 cm⁻¹ neither a Grüneisen parameter nor a slope counts as a value, since a small error in the forces can change them much.", "In our tests, two codes' Grüneisen parameters differed by up to 0.15 for lines above 170 cm⁻¹, and mostly by up to 0.4 for those from 90 to 150, and none under 90 was compared. For a line near 90 cm⁻¹ that pressure softens fast, they were −5.9 and −4.4.", "Polar modes are taken at their transverse frequencies.", "The magnetic order lowers the symmetry, and so splits some lines. Their means are given.", "The values leave out spin–orbit coupling.", "The remaining notes are on the crystal's structure and ground state.", "The ground state's band edges weren't searched for again with spin–orbit coupling, so its gap with that may be too wide. The ground state's two gaps alone don't show whether spin–orbit coupling has inverted the bands.", "The magnetic orders were compared without spin–orbit coupling, which is strong on Ta, and can change which is lowest.", "r²SCAN+rVV10 can choose the wrong magnetic order, or give one to a crystal that really has none."], "caution": "Some of these results are doubtful; see the notes after them.", "structure": {"cell": {"a": 3.45, "c": 13.072}, "sites": [["Ta", "2c", "1/3", "2/3", 0.25], ["Se", "4f", "1/3", "2/3", 0.6224]], "relaxed_in": "r²SCAN+rVV10", "starting_structure": "a calculated one from the Materials Project"}, "values": {"highest_mode_slope_cm-1_per_GPa": 3.1, "highest_mode_gruneisen_parameter": 0.42, "least_gruneisen_parameter_of_modes_from_50_cm-1": 0.19, "modes": [{"frequency_cm-1": 18, "symmetry": "E2g", "allowed_in": "Raman", "gruneisen_parameter": null, "slope_cm-1_per_GPa": null, "kinetic_energy_and_motion": "Ta 54%, Se 46%"}, {"frequency_cm-1": 39, "symmetry": "B1g", "allowed_in": "neither Raman nor infrared", "gruneisen_parameter": null, "slope_cm-1_per_GPa": null, "kinetic_energy_and_motion": "Ta 56%, Se 44%"}, {"frequency_cm-1": 137, "symmetry": "E2u", "allowed_in": "neither Raman nor infrared", "gruneisen_parameter": 0.4, "slope_cm-1_per_GPa": 1.4, "kinetic_energy_and_motion": "Se 100%"}, {"frequency_cm-1": 140, "symmetry": "E1g", "allowed_in": "Raman", "gruneisen_parameter": 0.6, "slope_cm-1_per_GPa": 2.2, "kinetic_energy_and_motion": "Se 100%"}, {"frequency_cm-1": 212, "symmetry": "E1u", "allowed_in": "infrared", "gruneisen_parameter": 0.25, "slope_cm-1_per_GPa": 1.5, "kinetic_energy_and_motion": "Se 53%, Ta 47%; stretches Ta–Se"}, {"frequency_cm-1": 213, "symmetry": "E2g", "allowed_in": "Raman", "gruneisen_parameter": 0.3, "slope_cm-1_per_GPa": 1.8, "kinetic_energy_and_motion": "Se 54%, Ta 46%; stretches Ta–Se"}, {"frequency_cm-1": 235, "symmetry": "B2u", "allowed_in": "neither Raman nor infrared", "gruneisen_parameter": 0.19, "slope_cm-1_per_GPa": 1.2, "kinetic_energy_and_motion": "Se 100%"}, {"frequency_cm-1": 240, "symmetry": "A1g", "allowed_in": "Raman", "gruneisen_parameter": 0.5, "slope_cm-1_per_GPa": 3.3, "kinetic_energy_and_motion": "Se 100%"}, {"frequency_cm-1": 261, "symmetry": "A2u", "allowed_in": "infrared", "gruneisen_parameter": 0.24, "slope_cm-1_per_GPa": 1.8, "kinetic_energy_and_motion": "Se 53%, Ta 47%; stretches Ta–Se"}, {"frequency_cm-1": 268, "symmetry": "B1g", "allowed_in": "neither Raman nor infrared", "gruneisen_parameter": 0.42, "slope_cm-1_per_GPa": 3.1, "kinetic_energy_and_motion": "Se 56%, Ta 44%; stretches Ta–Se"}], "bulk_modulus_GPa": 36, "percent_change_of_axes_for_1_percent_of_volume": {"a": 0.14, "c": 0.73}}, "measured": ["Measured on TaSe2 (phase not stated): bulk modulus 44 GPa."], "ground_state": {"method": "r²SCAN+rVV10", "program": "dft", "energy_above_hull_meV_per_atom": 0, "magnetic_order": "antiferromagnetic"}, "notes_on_the_results": {"notes": ["The lowest frequency is too near zero to tell whether the crystal would distort, since for such a vibration a real one under 20 cm⁻¹ can't be told from an imaginary one.", "A separate calculation of its harmonic spectrum, by frozen waves, found no imaginary mode at its own wavevectors.", "The remaining notes are on the crystal's structure and ground state.", "In its magnetic order, a distortion shifts atoms by up to 0.02 Å, which is averaged out in the structure that is given.", "Calculated moments can open a gap as narrow as this crystal's in one that is really a metal, as r²SCAN's do in TaSe₂, though a real gap may also be wider."]}, "run_times": {"this_property": ["r²SCAN+rVV10 relaxation in a fixed cell, 6 runs (24 atoms, 108 k-points, spin-polarised): from 25 s (1 step) to 70 s (4 steps) on 16 vCPUs (AMD EPYC), summing to 5.0 min.", "r²SCAN+rVV10 finite-difference Γ-point phonons with their ground state, 3 runs (24 atoms, spin-polarised): from 57 min (108 k-points) to 3.9 h (312 k-points) on 16 vCPUs (AMD EPYC), summing to 8.1 h.", "r²SCAN+rVV10 finite-difference Γ-point phonons with their ground state (24 atoms, 312 k-points, spin-polarised): 69 min on 32 vCPUs (AMD EPYC).", "Together these used 168 vCPU-hours."]}}